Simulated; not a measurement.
{"material": "amorphous Si₇₉Mg₁₃Al₈ oxide", "nominal_atomic_percent": {"Al": 2.83, "Mg": 4.59, "O": 64.66, "Si": 27.92}, "how_its_cells_were_made": "The learned potential PET-MAD-S 1.6 cooled 6 melts of about 100 atoms (starting temperature 4100 to 4300 K) at 91 to 95 K/ps, with its pressure corrected to DFT's, to 45% of their starting temperature, and then to 300 K in a few ps. VASP, in r²SCAN+rVV10 without spin, then relaxed each glass's atoms and volume at 0 K. Springs kept the hot anions from pairing. So fast a quench leaves more disorder than a real glass has, and the composition may really crystallise or unmix.", "cell": "Number 6 of 6. One cell's values scatter about the glass's.", "atoms_in_the_cell": {"Al": 2, "Mg": 5, "O": 64, "Si": 28}, "structure": {"method": "A learned potential's quench, last relaxed in r²SCAN+rVV10 by our DFT code.", "cubic_cell_side_angstrom": 11.135, "positions_angstrom": {"Al": [[9.01, 6.84, 10.39], [7.43, 6.26, 5.89]], "Mg": [[9.3, 7.84, 4.37], [9.9, 1.34, 0.91], [1.93, 6.28, 3.8], [1.94, 3.36, 1.6], [2.74, 1.71, 9.42]], "O": [[4.76, 8.42, 1.28], [6.68, 3.85, 0.08], [9.32, 7.65, 8.88], [6.97, 9.9, 1.04], [7.02, 1.73, 3.99], [9.61, 10.5, 0.91], [6.19, 2.72, 6.24], [5.15, 5.81, 0.92], [0.74, 1.24, 9.79], [2.47, 8.21, 8.3], [7.43, 2.95, 8.55], [8.36, 6.07, 4.34], [9.34, 8.25, 0.42], [8.52, 8.8, 2.87], [0.8, 0.54, 3.8], [3.45, 0.05, 4.31], [2.93, 5.56, 8.13], [11.08, 3.04, 0.98], [6.87, 1.33, 10.48], [5.81, 6.79, 5.77], [4.6, 8.93, 4.82], [9.88, 5.42, 10.99], [7.34, 6.43, 10.67], [2.93, 2.89, 8.04], [8.02, 2.02, 1.54], [2.78, 1.56, 2.38], [7.05, 8.67, 8.14], [3.18, 2.16, 0.08], [7.56, 4.9, 6.91], [0.17, 7.29, 3.7], [2.43, 10.77, 8.85], [2.48, 4.38, 3.35], [2.16, 2.33, 4.89], [9.15, 9.77, 7.01], [8.89, 3.58, 3.42], [9.37, 1.97, 10.15], [8.31, 0.45, 8.3], [5.48, 9.51, 10.13], [3.54, 4.34, 5.92], [3.1, 6.87, 5.17], [4.88, 7.3, 8.78], [0.44, 9.85, 10.45], [11.1, 10.67, 7.96], [1.33, 5.04, 0.48], [2.48, 9.91, 6.3], [0.47, 9.37, 1.93], [10.58, 9.66, 4.33], [0.58, 7.55, 0.27], [2.1, 9.06, 3.84], [4.62, 9.71, 7.77], [5.19, 4.28, 8.03], [0.12, 3.74, 9.57], [2.76, 6.77, 1.81], [9.85, 0.63, 5.72], [2.93, 6.79, 10.42], [9.54, 0.97, 3.2], [6.52, 4.31, 4.1], [8.58, 7.51, 6.29], [4.94, 6.77, 3.31], [4.39, 10.93, 0.92], [10.28, 1.86, 7.73], [5.39, 2.05, 1.51], [4.53, 2.76, 4.12], [7.6, 5.39, 1.92]], "Si": [[5.59, 8.76, 8.7], [3.02, 9.63, 7.77], [7.95, 1.64, 9.28], [8.47, 9.4, 1.43], [6.7, 5.41, 0.57], [10.89, 9.01, 0.52], [8.35, 2.08, 3.16], [10.46, 0.16, 4.34], [11.02, 4.33, 11.09], [0.57, 8.82, 3.43], [6.69, 2.34, 0.6], [3.2, 9.68, 4.85], [3.32, 6.92, 8.86], [6.6, 3.77, 7.44], [8.59, 8.42, 7.65], [10.71, 2.29, 9.18], [9.69, 0.18, 7.32], [2.31, 1.08, 3.9], [4.6, 7.27, 4.85], [3.97, 1.33, 1.21], [6.04, 2.86, 4.65], [5.43, 9.7, 0.58], [1.85, 6.61, 0.43], [3.18, 3.56, 4.58], [7.87, 4.88, 3.41], [3.63, 4.21, 7.55], [4.44, 6.95, 1.82], [0.82, 10.81, 9.26]]}}, "density": {"method": "The volume that VASP's r²SCAN+rVV10 gave after the learned potential's quench.", "known_error": "It was 4% from the measured density (root mean square) in 45 oxide glasses and dense films.", "g_per_cm3": 2.39}, "thermal_conductivity": {"method": "Calculated by the harmonic theory of Allen and Feldman, in r²SCAN+rVV10 without spin, by our plane-wave PAW DFT code. That relaxed the cell's atoms again at its volume, to 0.003 eV/Å, and found its force constants by perturbation theory, at 500 eV and Γ. They were interpolated to 4×4×4 wavevectors, with the long-ranged forces of the Born charges. A mode's diffusivity sums its couplings to the others by the heat flux, and we gave that sum's delta function a Gaussian's standard deviation of 1.5 meV, which is four spacings of the lower half of the modes. The modes have Bose–Einstein statistics, and the structure is frozen at every temperature. Anharmonicity, the long free paths of sound waves, any electrons' heat and a film's interfaces are left out.", "known_error": "It usually reads low, and it failed its check on films. For about 55 bulk oxide glasses at room temperature, it gave a median 0.8 of the measured value, and 0.65 to 1.1 for eight in ten. About a quarter of those were measured as diffusivities, which we multiplied by our own heat capacities. For 19 oxide and nitride films the median was 0.8 too, but that range was 0.5 to 1.6, and it predicted the changes between one laboratory's films no better than assuming none. In–Zn and In–Ga–Zn oxides read 0.45 to 0.75, and no oxide of Hf or Zr could be checked. Other temperatures are nearly unchecked, and the cold values can be much lower still, as Si₃N₄'s was at 100 K.", "at_300_k_w_per_m_k": 0.942, "along_x_y_and_z_at_300_k_w_per_m_k": [0.906, 0.962, 0.956], "by_temperature_w_per_m_k": {"100 K": 0.448, "150 K": 0.638, "200 K": 0.772, "250 K": 0.869, "300 K": 0.942, "400 K": 1.04, "500 K": 1.1, "600 K": 1.14}}, "dielectric_response": {"method": "Perturbation theory in r²SCAN+rVV10 by our DFT code, on a shifted 2×2×2 mesh, with the ions' part from the harmonic modes at Γ. One soft mode can dominate that part in a cell.", "known_error": "These weren't themselves checked against measurements. In 356 oxide cells both constants were a median 2% above those of a method in VASP, whose static constant erred by about 25% against measured oxides. That one was 1.6 to 1.8 times too high for five of nine films with much La or Zr, and only 0.4 to 0.6 of the four highest measured constants, those of Nb₂O₅, SrTa₂O₆, LaLuO₃ and a bismuth borate.", "electronic_dielectric_constant": 2.27, "static_dielectric_constant": 4.68, "mean_born_charges_e": {"Al": 2.71, "Mg": 2.03, "O": -1.64, "Si": 3.18}}, "run_times": ["r²SCAN+rVV10 relaxation, perturbation theory with a field and Allen–Feldman sums in our DFT code (99 atoms): 460 s on 16 vCPUs (AMD EPYC)."]}